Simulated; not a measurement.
{"formula": "MnIr3", "space_group": "C2/m", "property": "electric field gradients and quadrupole couplings", "method": {"name": "r²SCAN", "program": "dft", "known_error": "These runs use the DFT code's usual PAW data, as the ground state did."}, "notes": ["The gradients are for atoms at rest. Vzz is the tensor's principal value of largest size. A coupling is the size of eQVzz/h, for the isotope's tabulated quadrupole moment Q (Stone, IAEA, INDC(NDS)-0833, 2021). A site's number counts its element's sites in the structure's order.", "Spin–orbit coupling is left out, which can move the gradients at and beside Ir. In our tests it moved some heavy elements' by next to nothing, and Bi's in Bi₂Se₃ by over half.", "The remaining notes are on the crystal's structure and ground state.", "A non-collinear magnetic order, of which none was calculated, may be lower.", "r²SCAN can give a metal moments that are too large, or that the real one lacks, and can choose the wrong order."], "caution": "Some of these results are doubtful; see the notes after them.", "values": {"sites": {"Mn": {"Vzz_1e21_V_per_m2": 1.72, "asymmetry": 0.41, "isotope": "55Mn", "quadrupole_coupling_size_MHz": 13.7, "highest_NQR_line_MHz": 4.0}, "Ir1": {"Vzz_1e21_V_per_m2": 11.3, "asymmetry": 0.37, "isotope": "191Ir", "quadrupole_coupling_size_MHz": 223, "highest_NQR_line_MHz": 114}, "Ir2": {"Vzz_1e21_V_per_m2": 3.31, "asymmetry": 0.57, "isotope": "191Ir", "quadrupole_coupling_size_MHz": 65.3, "highest_NQR_line_MHz": 34.4}}}, "structure": {"cell": {"a": 8.96, "b": 2.727, "c": 4.669, "beta": 100.55}, "sites": [["Mn", "2a", 0, 0, 0], ["Ir", "2d", 0, 0.5, 0.5], ["Ir", "4i", 0.2504, 0, 0.7487]], "relaxed_in": "r²SCAN", "starting_structure": "a calculated one from the Alexandria database"}, "ground_state": {"method": "r²SCAN", "program": "dft", "energy_above_hull_meV_per_atom": 28, "magnetic_order": "antiferromagnetic"}, "notes_on_the_results": {"notes": ["By Löwdin's projections in the DFT code, Ir1's d orbitals hold 7.95 electrons, and dxy + dx²−y² − (dxz + dyz)/2 − dz² is +0.23, with z along the axis of Vzz; Ir2's d orbitals hold 7.93 electrons, and dxy + dx²−y² − (dxz + dyz)/2 − dz² is +0.08, with z along the axis of Vzz. These counts move charge from anions to cations, so they compare only between sites with like neighbours, and to about 0.03 electron. A positive imbalance makes Vzz more positive, but uneven p orbitals, which aren't counted, often outweigh it.", "The gradient at Ir1 and Ir2 is less sure than the known error says.", "At Mn, a coarser mesh of k-points may change the gradient by up to a quarter, or by 0.04 × 10²¹ V/m² where it is small.", "The gradients are those of the magnetic state, whose order, uneven filling of the orbitals or slight distortion can give a site a gradient or an asymmetry that the structure's symmetry forbids. Where it makes a site's atoms differ, the largest is given. Vzz runs from +7.4 to +11.3 at Ir1 and from +2.89 to +3.31 at Ir2. An NQR line leaves out the hyperfine field of that order, which would split it.", "The remaining notes are on the crystal's structure and ground state.", "Another structure of this formula, one built by analogy with a form of FeIr₃, in space group I4/mmm, lies 12 meV per atom below the crystal.", "In its magnetic order, a distortion shifts atoms by up to 0.02 Å, which is averaged out in the structure that is given."]}, "run_times": {"this_property": ["r²SCAN single point with electric field gradients (16 atoms, 882 k-points, spin-polarised): 10 min on 16 vCPUs (Intel Xeon).", "r²SCAN single point with electric field gradients on a coarser k-mesh as a check (16 atoms, 396 k-points, spin-polarised): 3.5 min on 16 vCPUs (Intel Xeon).", "r²SCAN single point (16 atoms, 1,152 k-points, spin-polarised): 11 min on 16 vCPUs (Intel Xeon).", "Together these used 6.4 vCPU-hours."]}}